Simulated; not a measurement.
{"material": "amorphous La₇₇Lu₂₃ oxide", "nominal_atomic_percent": {"La": 30.8, "Lu": 9.2, "O": 60.0}, "how_its_cells_were_made": "The learned potential PET-MAD-S 1.6 cooled 6 melts of about 100 atoms (starting temperature 4100 to 4500 K) at 89 to 98 K/ps, with its pressure corrected to DFT's, to 45% of their starting temperature, and then to 300 K in a few ps. VASP, in r²SCAN+rVV10 without spin, then relaxed each glass's atoms and volume at 0 K. Springs kept the hot anions from pairing. So fast a quench leaves more disorder than a real glass has, and the composition may really crystallise or unmix.", "cell": "Number 2 of 5. One cell's values scatter about the glass's.", "atoms_in_the_cell": {"La": 31, "Lu": 9, "O": 60}, "structure": {"method": "A learned potential's quench, last relaxed in r²SCAN+rVV10 by our DFT code.", "cubic_cell_side_angstrom": 11.908, "positions_angstrom": {"La": [[7.3, 2.2, 1.67], [9.55, 2.62, 5.34], [4.28, 6.45, 0.78], [11.08, 9.53, 1.87], [9.25, 7.96, 4.74], [8.68, 11.46, 10.51], [6.61, 10.29, 7.06], [1.02, 0.28, 10.93], [3.42, 7.21, 9.13], [3.45, 4.66, 6.6], [2.27, 9.07, 0.48], [11.51, 1.38, 7.94], [7.21, 4.65, 4.44], [0.05, 11.39, 4.82], [10.8, 1.79, 1.63], [11.64, 9.44, 8.74], [11.36, 6.78, 11.43], [2.86, 10.32, 7.11], [6.6, 5.31, 8.12], [6.62, 8.14, 10.4], [6.19, 9.78, 1.86], [1.62, 6.84, 3.45], [5.2, 7.6, 5.26], [3.48, 1.06, 1.37], [4.74, 11.08, 10.15], [5.2, 3.62, 10.78], [4.69, 0.76, 4.9], [1.36, 3.01, 4.45], [9.14, 3.98, 10.64], [11.72, 5.76, 6.96], [6.96, 1.81, 7.73]], "Lu": [[7.64, 5.91, 1.29], [10.29, 5.25, 2.93], [1.48, 4.23, 0.88], [9.12, 7.56, 8.25], [3.22, 9.83, 3.77], [3.42, 1.66, 8.36], [1.19, 4.12, 9.64], [8.37, 11.34, 3.96], [4.52, 3.86, 3.02]], "O": [[2.58, 11.57, 9.02], [4.72, 3.5, 8.28], [4.51, 1.45, 10.32], [11.8, 4.44, 11.28], [8.83, 3.55, 2.86], [0.01, 3.87, 2.55], [3.97, 8.33, 2.28], [9.98, 0.92, 3.69], [7.59, 11.72, 2.07], [11.18, 7.26, 3.15], [7.31, 3.37, 9.41], [9.71, 5.78, 0.77], [2.92, 8.04, 4.99], [1.83, 8.71, 8.44], [2.83, 4.99, 2.41], [5.8, 5.32, 2.17], [11.38, 3.87, 8.28], [8.74, 9.3, 9.28], [7.37, 9.36, 3.97], [11.74, 1.75, 5.62], [11.05, 7.01, 9.17], [10.56, 7.95, 6.69], [1.36, 2.02, 0.75], [2.94, 11.19, 11.86], [11.47, 11.6, 1.11], [7.51, 3.8, 6.5], [1.48, 2.09, 9.37], [6.7, 10.31, 11.48], [0.27, 10.96, 6.99], [2.85, 2.4, 6.34], [10.2, 4.9, 5.12], [8.34, 6.36, 3.28], [4.09, 8.41, 11.16], [7.36, 4.1, 0.15], [9.31, 1.58, 7.4], [4.81, 9.97, 5.48], [10.97, 11.65, 9.68], [4.92, 5.2, 4.81], [1.28, 9.52, 2.77], [2.88, 4.58, 11.15], [9.21, 1.81, 11.8], [5.35, 6.06, 10.22], [0.07, 9.12, 11.41], [2.37, 11.41, 4.94], [4.5, 11.31, 2.78], [4.78, 0.31, 7.31], [5.01, 2.72, 1.16], [7.2, 0.19, 5.6], [6.64, 7.65, 0.7], [10.15, 10.04, 3.98], [1.45, 5.16, 5.25], [6.15, 2.59, 3.83], [1.93, 5.52, 8.23], [3.24, 2.14, 3.45], [8.18, 6.22, 9.59], [1.51, 6.76, 0.81], [7.53, 7.47, 6.67], [7.07, 11.71, 8.97], [5.04, 9.32, 8.52], [4.7, 6.59, 7.29]]}}, "density": {"method": "The volume that VASP's r²SCAN+rVV10 gave after the learned potential's quench.", "known_error": "It was 4% from the measured density (root mean square) in 45 oxide glasses and dense films.", "g_per_cm3": 6.73}, "thermal_conductivity": {"method": "Calculated by the harmonic theory of Allen and Feldman, in r²SCAN+rVV10 without spin, by our plane-wave PAW DFT code. That relaxed the cell's atoms again at its volume, to 0.003 eV/Å, and found its force constants by perturbation theory, at 500 eV and Γ. They were interpolated to 4×4×4 wavevectors, with the long-ranged forces of the Born charges. A mode's diffusivity sums its couplings to the others by the heat flux, and we gave that sum's delta function a Gaussian's standard deviation of 0.79 meV, which is four spacings of the lower half of the modes. The modes have Bose–Einstein statistics, and the structure is frozen at every temperature. Anharmonicity, the long free paths of sound waves, any electrons' heat and a film's interfaces are left out.", "known_error": "It usually reads low, and it failed its check on films. For about 55 bulk oxide glasses at room temperature, it gave a median 0.8 of the measured value, and 0.65 to 1.1 for eight in ten. About a quarter of those were measured as diffusivities, which we multiplied by our own heat capacities. For 19 oxide and nitride films the median was 0.8 too, but that range was 0.5 to 1.6, and it predicted the changes between one laboratory's films no better than assuming none. In–Zn and In–Ga–Zn oxides read 0.45 to 0.75, and no oxide of Hf or Zr could be checked. Other temperatures are nearly unchecked, and the cold values can be much lower still, as Si₃N₄'s was at 100 K.", "cautions": ["Some of these results are doubtful; see the notes after them."], "at_300_k_w_per_m_k": 0.746, "along_x_y_and_z_at_300_k_w_per_m_k": [0.73, 0.773, 0.735], "by_temperature_w_per_m_k": {"100 K": 0.459, "150 K": 0.585, "200 K": 0.664, "250 K": 0.714, "300 K": 0.746, "400 K": 0.783, "500 K": 0.802, "600 K": 0.813}, "notes_on_the_results": {"cautions": ["In this cell, some interpolated modes away from Γ are imaginary, and are left out."]}}, "dielectric_response": {"method": "Perturbation theory in r²SCAN+rVV10 by our DFT code, on a shifted 2×2×2 mesh, with the ions' part from the harmonic modes at Γ. One soft mode can dominate that part in a cell.", "known_error": "These weren't themselves checked against measurements. In 356 oxide cells both constants were a median 2% above those of a method in VASP, whose static constant erred by about 25% against measured oxides. That one was 1.6 to 1.8 times too high for five of nine films with much La or Zr, and only 0.4 to 0.6 of the four highest measured constants, those of Nb₂O₅, SrTa₂O₆, LaLuO₃ and a bismuth borate.", "electronic_dielectric_constant": 4.23, "static_dielectric_constant": 28.0, "mean_born_charges_e": {"La": 4.05, "Lu": 3.46, "O": -2.61}}, "notes_on_the_results": {"remarks": ["One melt gave no relaxation. The relaxation stalled."]}, "run_times": ["r²SCAN+rVV10 relaxation, perturbation theory with a field and Allen–Feldman sums in our DFT code (100 atoms): 907 s on 16 vCPUs (AMD EPYC)."]}